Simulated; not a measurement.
{"formula": "Rb2ZrCl8", "space_group": "C2/m", "property": "relaxed structure and formation energy", "method": {"name": "r²SCAN+rVV10", "program": "dft"}, "notes": ["A learned potential took the relaxation's first steps, and DFT finished it. No distortion of lower symmetry was looked for, except any that an order of spins or orbitals brings, so the crystal may be unstable against one.", "The hull is built from a list of measured and predicted phases of these elements, in the same method. Most of those were relaxed by a learned potential and then loosely by DFT, which in a few left the potential's cell as it was.", "In our tests the cohesive energies of 22 transition metals missed by 0.4 eV per atom on average, and a compound carries its elements' errors in proportion.", "A label such as Cl1 counts that element's sites, in the structure's order.", "The formation energy is relative to bcc Rb, ω-Zr (lower in r²SCAN+rVV10 than its usual form) and Cl₂ molecules.", "The gap of a halide in r²SCAN+rVV10 is typically 25 to 35% too narrow, by our tests."], "caution": "Some of these results are doubtful; see the notes after them.", "structure": {"cell": {"a": 10.531, "b": 8.873, "c": 8.08, "beta": 113.04}, "sites": [["Rb", "4i", 0.2361, 0, 0.6227], ["Zr", "2a", 0, 0, 0], ["Cl", "4i", 0.2383, 0, 0.0141], ["Cl", "4i", 0.4234, 0, 0.3721], ["Cl", "8j", 0.0641, 0.1925, 0.242]], "relaxed_in": "r²SCAN+rVV10", "before_relaxation": {"source": "a calculated one from the Alexandria database", "space_group": "C2/m", "cell": {"a": 13.349, "b": 9.074, "c": 7.871, "beta": 121.11}, "sites": [["Rb", "4i", 0.2639, 0, 0.6671], ["Zr", "2a", 0, 0, 0], ["Cl", "4i", 0.1889, 0, 0.0059], ["Cl", "4i", 0.4175, 0, 0.3764], ["Cl", "8j", 0.078, 0.1937, 0.2629]]}}, "values": {"formation_energy_eV_per_atom": -1.889, "energy_above_hull_meV_per_atom": 70, "cohesive_energy_eV_per_atom": 3.54, "band_gap_eV": 3.06, "gap_is_direct": false, "least_direct_gap_eV": 3.08, "density_g_per_cm3": 2.61, "volume_Å3_per_atom": 31.58, "magnetic_order": "none", "dimensions_of_bonding": 3, "is_polar": false, "nearest_neighbours_Å": {"Cl–Cl": 2.06, "Zr–Cl": 2.47, "Rb–Cl": 3.15}, "neighbours": {"Rb": "9 Cl (7 at 3.15 to 3.57 and 2 at 4.10 Å) [2 more Cl at 4.75 Å]", "Zr": "6 Cl (2 at 2.47 and 4 at 2.48 Å) [ZrCl₆ octahedron, angles 87 to 93°]", "Cl1": "1 Zr at 2.47 Å, 1 Cl at 2.78 Å (Zr–Cl–Cl 110°) and 1 Rb at 3.15 Å", "Cl2": "2 Cl at 2.06 and 2.78 Å (174° apart) and 2 Rb at 3.33 and 3.57 Å", "Cl3": "1 Zr at 2.48 Å and 3 Rb (2 at 3.36 and 1 at 4.10 Å)"}, "lowest_mixture_of_other_formulas": [{"formula": "Rb2ZrCl6", "space_group": "Fm-3m", "share_of_atoms": 0.818, "formation_energy_eV_per_atom": -2.348, "structure_is_from": "the Materials Project"}, {"formula": "Cl2", "space_group": "Cmce", "share_of_atoms": 0.182, "formation_energy_eV_per_atom": -0.207, "structure_is_from": "the Materials Project"}], "energy_above_that_mixture_meV_per_atom": 70}, "notes_on_the_results": {"notes": ["The crystal's relaxation moved far from the starting structure.", "Another structure of this formula, one from Alexandria in space group C2/m too, is level with the crystal, and has nearly the same volume.", "No moments survive from a start with parallel spins.", "The band gap is indirect, from the zone-boundary point k = (0, 0, 0.5) to the zone-boundary point k = (1, 0, −0.5). The least direct gap lies at the zone-boundary point k = (0, 0, 0.5). Here k is in the reciprocal axes of the conventional cell."], "on_the_method": {"known_error": "On compounds with a large volume per atom in our tests, it missed measured formation enthalpies by 0.06 eV per atom and volumes by 1.7% on average. Its competing phases and elements may have used any of our builds. Put on one zero, their energies agreed within 0.13 meV per atom in nine of ten, but about one magnetic run in fifty ended in another state."}}, "run_times": {"relaxation_and_ground_state": ["The learned potential PET-MAD, first guess at the structure, which DFT may not use (11 atoms): 11 s on 4 vCPUs (AMD EPYC).", "r²SCAN+rVV10 single point (11 atoms, 24 k-points, spin-polarised): 19 s on 4 vCPUs (Intel Xeon).", "r²SCAN+rVV10 single point (11 atoms, 120 k-points): 9 s on 16 vCPUs (Intel Xeon).", "r²SCAN+rVV10 relaxation, 2 runs (11 atoms): 3 s (32 k-points, 2 steps) and 8 s (24 k-points, 13 steps) on 16 vCPUs (AMD EPYC).", "r²SCAN+rVV10 single point with band energies, 2 runs (11 atoms, 32 k-points): 11 s (bands at 38 k-points) and 14 s (bands at 68 k-points) on 16 vCPUs (Intel Xeon).", "r²SCAN+rVV10 single point with band energies (11 atoms, 32 k-points, bands at 9 k-points): 10 s on 4 vCPUs (Intel Xeon).", "Together these used 15 vCPU-minutes."]}}